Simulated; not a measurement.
{"formula": "NiPuBr6", "space_group": "C2/m", "property": "relaxed structure and formation energy", "method": {"name": "r²SCAN+U+rVV10 (U = 2.4 eV on Ni)", "program": "dft", "known_error": "On oxides and halides with a U in our tests, it missed measured formation enthalpies by 0.03 eV per atom and volumes by 2% on average."}, "notes": ["A learned potential took the relaxation's first steps, and DFT finished it. No distortion of lower symmetry was looked for, except any that an order of spins or orbitals brings, so the crystal may be unstable against one.", "The values with spin–orbit coupling rest on a further run, with no atom moved and the spins started along c. All the others leave it out. With Pa to Cm we haven't tested the coupling's effect on the formation energy against measurement, and it can differ much between functionals and between programs.", "The hull is built from a list of measured and predicted phases of these elements, in the same method. Most of those were relaxed by a learned potential and then loosely by DFT, which in a few left the potential's cell as it was.", "The energies of the metals with a U, and of O₂, F₂ and Cl₂, each have a shift that is fitted to measured formation enthalpies.", "The density takes Pu's mass number as 244.", "A label such as Br1 counts that element's sites, in the structure's order.", "Our list of phases has no other structure of this formula, so none was compared.", "A partly filled 5f shell has several states in r²SCAN, and a calculation can end in one that is up to 0.1 eV per atom above the lowest, with another gap and another ranking of the magnetic orders.", "The moments on plutonium are the spins alone, without the orbital moment, which opposes the spin and is usually as large or larger. The real moments on plutonium, and their order, may be quite different, or they may vanish. With five 5f electrons plutonium's real moment is about 1 μB at most, and with six it is zero, so a larger spin here doesn't mean a larger real moment.", "Plutonium has no stable isotope, so this crystal is radioactive.", "Its gap is called direct or indirect in the zone of the magnetic cell, which is twice as large as the crystal's primitive cell and folds its bands. r²SCAN puts the filled 5f levels of plutonium too high and the empty ones too low, so the real gap may be much wider than r²SCAN's, as it was by 1.5 to 2 eV in our tests of three dioxides.", "r²SCAN+U+rVV10 can choose the wrong magnetic order, or give one to a crystal that really has none."], "structure": {"cell": {"a": 6.613, "b": 11.475, "c": 6.584, "beta": 108.13}, "sites": [["Ni", "2a", 0, 0, 0], ["Pu", "2d", 0, 0.5, 0.5], ["Br", "4i", 0.2489, 0, 0.7587], ["Br", "8j", 0.2256, 0.1585, 0.2331]], "relaxed_in": "r²SCAN+U+rVV10 (U = 2.4 eV on Ni)", "before_relaxation": {"source": "a calculated one from the Alexandria database", "space_group": "C2/m", "cell": {"a": 6.604, "b": 13.081, "c": 6.601, "beta": 108.96}, "sites": [["Ni", "2a", 0, 0, 0], ["Pu", "2d", 0, 0.5, 0.5], ["Br", "4i", 0.2475, 0, 0.7551], ["Br", "8j", 0.2284, 0.1412, 0.2305]]}}, "values": {"formation_energy_eV_per_atom": -1.178, "energy_above_hull_meV_per_atom": 61, "band_gap_eV": 0.88, "gap_is_direct": false, "least_direct_gap_eV": 0.95, "density_g_per_cm3": 5.47, "volume_Å3_per_atom": 29.67, "magnetic_order": "antiferromagnetic", "kind_of_order_is_decided_in_this_method": true, "net_moment_μB_per_formula_unit": 0.0, "formation_energy_with_spin_orbit_eV_per_atom": -1.186, "band_gap_with_spin_orbit_eV": 0.87, "dimensions_of_bonding": 2, "is_polar": false, "nearest_neighbours_Å": {"Ni–Br": 2.54, "Pu–Br": 2.72}, "neighbours": {"Ni": "6 Br (4 at 2.54 and 2 at 2.62 Å) [NiBr₆ octahedron]", "Pu": "6 Br (2 at 2.72 and 4 at 2.78 Å) [PuBr₆ octahedron, angles 82 to 98°]", "Br1": "1 Ni at 2.62 Å and 1 Pu at 2.72 Å", "Br2": "1 Ni at 2.54 Å and 1 Pu at 2.78 Å"}, "shortest_distances_of_other_pairs_Å": {"Ni–Pu": 3.87}, "lowest_mixture_of_other_formulas": [{"formula": "PuBr4", "space_group": "C2/c", "share_of_atoms": 0.625, "formation_energy_eV_per_atom": -1.583, "structure_is_by_analogy": true}, {"formula": "NiBr2", "space_group": "R-3m", "share_of_atoms": 0.375, "formation_energy_eV_per_atom": -0.666, "structure_is_from": "the Materials Project"}], "energy_above_that_mixture_meV_per_atom": 61}, "notes_on_the_results": {"notes": ["Through its 6 Br, Ni shares edges with 2 Pu, and corners with 2 Pu. Through its 6 Br, Pu shares edges with 2 Ni, and corners with 2 Ni.", "The strongest bonds, judged by their lengths, form layers, and the shortest contact between those is Br–Br at 3.82 Å.", "The formation energy is relative to Ni's fitted energy, distorted δ-Pu (not its usual form, antiferromagnetic in r²SCAN+rVV10, unlike the real metal) and solid Br₂.", "Occupations of the d shells' natural orbitals, out of 1 for each spin, with U = 2.4 eV on Ni: Ni, majority 1.00 × 4, 0.99 and minority 1.00 × 2, 0.99, 0.23, 0.15."]}, "run_times": {"relaxation_and_ground_state": ["The learned potential PET-OMat, first guess at the structure, which DFT may not use (8 atoms): 8 s on 4 vCPUs (AMD EPYC).", "r²SCAN+U+rVV10 single point, 4 runs (8 atoms, spin-polarised): from 1.8 min to 2.8 min (both of those: 96 k-points, light settings) on 4 vCPUs (Intel Xeon), summing to 9.6 min.", "r²SCAN+U+rVV10 single point, 22 runs (spin-polarised): from 18 s (8 atoms, 100 k-points, light settings) to 13 min (16 atoms, 90 k-points) on 16 vCPUs, summing to 37 min.", "r²SCAN+U+rVV10 relaxation, 4 runs (spin-polarised): from 78 s (8 atoms, 100 k-points, 7 steps) to 7.0 min (8 atoms, 192 k-points, 11 steps) on 16 vCPUs, summing to 17 min.", "r²SCAN+U+rVV10 relaxation, 2 runs (16 atoms, spin-polarised): 7.0 min (90 k-points, 2 steps) and 7.9 min (48 k-points, 7 steps) on 32 vCPUs (Intel Xeon).", "r²SCAN+U+rVV10 relaxation, with its SCF unconverged (16 atoms, 48 k-points, spin-polarised): 2.5 min on 16 vCPUs (Intel Xeon).", "r²SCAN+U+rVV10 single point with band energies, 4 runs (16 atoms, spin-polarised): from 41 s (90 k-points, bands at 17 k-points) to 2.4 min (90 k-points, bands at 66 k-points) on 16 vCPUs, summing to 7.2 min.", "r²SCAN+U+rVV10+SOC single point with band energies (16 atoms, 32 k-points, bands at 12 k-points): 15 min on 16 vCPUs (Intel Xeon).", "Together these used 30 vCPU-hours."]}}